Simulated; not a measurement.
{"material": "amorphous Si₅₆Ca₄₄ oxynitride with 37% N", "family": "silicate glasses and oxynitrides", "design": {"base": "Si", "second": "Ca", "second_percent": 44, "third": null, "third_percent": 0, "fourth": null, "fourth_percent": 0, "nitrogen": 37}, "nominal_atomic_percent": {"Ca": 18.99, "N": 21.03, "O": 35.8, "Si": 24.17}, "method": "One cell of this glass, which learned potentials quenched from the melt and DFT then relaxed. One cell's values scatter about the glass's. Springs kept the hot anions from pairing. So fast a quench leaves more disorder than a real glass has, and the composition may really crystallise or unmix. VASP then calculated the cells in r²SCAN+rVV10 at one k-point, without spin. A cell counts as relaxed if no force is over 0.15 eV/Å. A learned potential proposes how the ions follow a strain or a field, and directions in which it slides are pinned. That can leave one cell's modulus a fifth too high. The moduli are Voigt's averages, an upper bound. Neighbours are counted within 1.32 times the cation's usual distance to its three nearest anions, and their means are over the cations. The mean bond length averages each kind of bond's median. The formation energy is from the elements' crystals and molecules, whose runs had their own cutoff and k-meshes, with no correction. The electrons' responses are plain r²SCAN's. The spectrum is of independent electrons on a finer mesh, with the empty bands raised by HSE06's shift. Tauc's line is fitted where α is 30,000 to 200,000 per cm, and no gap is given where it ends well below the cells' lowest transitions. The index is at 633 nm, from ε∞ in a finite field, with that spectrum's dispersion.", "check_against_measurements": {"summary": "Against measurements on dense films and bulk glasses of oxides and oxynitrides, this method's mean error, and its root-mean-square error in a change, were: density 1% low and 5% (45 cases); Young's modulus 18% low and 21% (29 cases); index 1% high and 3% (34 cases); dielectric constant κ 3% low and 37% (76 cases); Tauc gap 13% low and 23% (31 cases, and 1 with no value). Over amorphous materials of all sorts, they were 1% high and 2% for 50 bond lengths, and 1% high and 13% for 53 coordination numbers. No formation energy or thermal conductivity was compared.", "properties": {"density": {"bar": "met", "least_change_taken_as_resolved": "12%"}, "Young's modulus": {"bar": "missed, with an error in a change of 21% (23% among films), against a bar of 11% and 64% for predicting no change", "least_change_taken_as_resolved": "26%"}, "refractive index": {"bar": "missed, with an error in a change of 4.1% among films, against a bar of 3.5% and 19% for predicting no change", "least_change_taken_as_resolved": "7%"}, "dielectric constant κ": {"bar": "missed, with an error in a change of 37% (45% among films), against a bar of 15% and 90% for predicting no change", "least_change_taken_as_resolved": "57%"}, "Tauc gap": {"bar": "missed, with an error in a change of 23%, against a bar of 9% and 39% for predicting no change", "least_change_taken_as_resolved": "26%"}, "mean bond length": {"bar": "missed, with an error in a change of 2.7% among films, against a bar of 2% and 22% for predicting no change", "least_change_taken_as_resolved": "4%"}, "mean coordination number": {"bar": "missed, with an error in a change of 13% (15% among films), against a bar of 10% and 69% for predicting no change", "least_change_taken_as_resolved": "17%"}}}, "atoms_in_the_cell": {"Ca": 18, "N": 20, "O": 34, "Si": 23}, "density_g_per_cm3": 2.95, "youngs_modulus_gpa": 92.096, "mean_coordination": 5.098, "mean_bond_length_angstrom": 2.113, "formation_energy_ev_per_atom": -2.473, "static_dielectric_constant": 11.209, "refractive_index": 1.811, "tauc_gap_ev": 5.065, "bulk_modulus_gpa": 78.422, "shear_modulus_gpa": 35.306, "electronic_dielectric_constant": 3.198, "hse06_gap_between_levels_at_gamma_ev": 3.894, "failures": [], "structure_from_the_learned_potential": {"cubic_cell_side_angstrom": 10.727, "positions_angstrom": {"Ca": [[6.398, 1.603, 1.089], [8.624, 2.438, 6.329], [4.273, 1.475, 8.047], [5.993, 10.063, 5.126], [10.362, 9.315, 3.88], [5.592, 9.422, 10.203], [7.773, 8.844, 7.602], [9.142, 9.651, 0.239], [0.725, 0.316, 7.028], [0.961, 7.639, 8.587], [7.764, 6.118, 4.761], [1.234, 3.497, 7.42], [6.094, 4.438, 8.046], [10.543, 4.571, 0.292], [3.217, 3.501, 1.457], [2.194, 5.639, 3.577], [2.093, 8.828, 1.96], [3.057, 1.366, 4.203]], "N": [[4.042, 8.54, 5.866], [5.073, 6.209, 4.505], [9.649, 6.865, 0.147], [1.843, 3.787, 10.149], [6.933, 5.992, 0.617], [1.219, 7.948, 6.017], [0.066, 5.673, 7.546], [4.637, 4.505, 10.402], [5.761, 8.507, 3.148], [8.224, 3.509, 0.781], [9.853, 0.678, 4.692], [4.981, 6.427, 7.445], [2.232, 1.237, 0.642], [4.255, 6.259, 1.858], [8.957, 5.566, 2.596], [9.737, 3.272, 4.177], [8.348, 1.012, 10.162], [0.119, 5.766, 4.634], [7.113, 1.589, 4.597], [10.689, 2.06, 0.442]], "O": [[5.745, 3.847, 5.269], [8.178, 4.755, 6.607], [1.088, 1.747, 3.022], [3.073, 7.699, 3.682], [5.375, 9.821, 7.855], [0.297, 7.534, 2.418], [6.382, 2.415, 7.196], [4.778, 0.964, 10.298], [6.655, 7.879, 5.863], [3.76, 3.888, 3.587], [4.686, 1.284, 5.62], [2.005, 9.885, 4.256], [8.178, 5.941, 8.802], [4.906, 7.181, 10.079], [7.888, 10.023, 3.708], [2.872, 10.557, 7.125], [9.984, 1.979, 8.043], [0.753, 4.528, 2.343], [7.584, 8.268, 9.776], [3.589, 3.699, 8.01], [9.227, 7.189, 6.453], [3.742, 9.696, 0.874], [1.26, 2.163, 5.546], [3.243, 8.384, 8.508], [6.936, 10.025, 1.204], [8.643, 1.257, 2.147], [2.747, 6.017, 9.067], [8.168, 0.24, 7.417], [8.516, 8.202, 2.255], [4.345, 1.371, 2.127], [0.273, 10.272, 1.735], [1.754, 1.565, 8.676], [10.124, 10.049, 8.837], [6.421, 4.437, 2.817]], "Si": [[0.099, 2.031, 4.379], [8.985, 2.019, 0.628], [5.177, 7.183, 5.974], [4.052, 6.949, 8.699], [8.404, 0.925, 3.793], [3.905, 9.393, 7.354], [5.174, 4.574, 3.944], [0.803, 1.057, 1.569], [10.262, 4.681, 3.474], [2.511, 8.559, 5.054], [5.161, 5.935, 0.462], [9.614, 7.019, 1.841], [3.242, 4.424, 9.419], [3.784, 0.567, 0.804], [9.109, 0.707, 8.663], [7.134, 9.131, 2.509], [8.053, 6.788, 10.244], [1.428, 2.138, 10.121], [4.682, 7.26, 3.138], [0.155, 6.618, 6.02], [7.635, 4.778, 1.689], [5.982, 2.25, 5.623], [9.094, 5.768, 7.448]]}}, "structure_relaxed_by_dft": {"cubic_cell_side_angstrom": 10.725, "positions_angstrom": {"Ca": [[6.389, 1.628, 1.121], [8.631, 2.432, 6.322], [4.253, 1.471, 8.041], [6.02, 10.053, 5.157], [10.391, 9.308, 3.872], [5.594, 9.436, 10.21], [7.75, 8.8, 7.625], [9.123, 9.658, 0.272], [0.729, 0.299, 6.997], [0.917, 7.728, 8.639], [7.774, 6.128, 4.776], [1.217, 3.49, 7.42], [6.083, 4.435, 7.996], [10.551, 4.558, 0.312], [3.17, 3.506, 1.472], [2.225, 5.638, 3.613], [2.086, 8.739, 1.864], [3.066, 1.353, 4.203]], "N": [[4.041, 8.539, 5.852], [5.055, 6.207, 4.496], [9.633, 6.852, 0.149], [1.829, 3.777, 10.133], [6.928, 5.981, 0.617], [1.204, 7.993, 5.999], [0.071, 5.719, 7.572], [4.615, 4.507, 10.412], [5.759, 8.52, 3.189], [8.228, 3.499, 0.791], [9.866, 0.681, 4.68], [4.941, 6.413, 7.437], [2.236, 1.229, 0.624], [4.24, 6.288, 1.846], [8.96, 5.561, 2.606], [9.754, 3.272, 4.165], [8.347, 1.001, 10.143], [0.148, 5.753, 4.659], [7.117, 1.596, 4.569], [10.69, 2.053, 0.435]], "O": [[5.738, 3.846, 5.285], [8.186, 4.755, 6.611], [1.101, 1.742, 3.009], [3.061, 7.717, 3.664], [5.371, 9.81, 7.857], [0.283, 7.527, 2.426], [6.402, 2.399, 7.187], [4.785, 0.972, 10.299], [6.653, 7.85, 5.886], [3.759, 3.878, 3.589], [4.697, 1.271, 5.618], [2.005, 9.91, 4.237], [8.139, 6.003, 8.773], [4.913, 7.19, 10.069], [7.902, 10.01, 3.721], [2.871, 10.555, 7.098], [9.991, 1.95, 8.03], [0.781, 4.543, 2.35], [7.575, 8.292, 9.822], [3.58, 3.703, 8.006], [9.223, 7.196, 6.418], [3.756, 9.693, 0.889], [1.275, 2.161, 5.54], [3.223, 8.385, 8.501], [6.918, 10.046, 1.227], [8.662, 1.231, 2.133], [2.73, 6.027, 9.104], [8.195, 0.191, 7.396], [8.5, 8.201, 2.241], [4.335, 1.382, 2.132], [0.298, 10.244, 1.715], [1.763, 1.556, 8.656], [10.143, 10.019, 8.855], [6.414, 4.434, 2.814]], "Si": [[0.117, 2.031, 4.368], [8.985, 2.006, 0.615], [5.162, 7.173, 5.972], [4.034, 6.948, 8.702], [8.416, 0.915, 3.783], [3.899, 9.387, 7.342], [5.175, 4.573, 3.949], [0.811, 1.044, 1.556], [10.281, 4.69, 3.487], [2.512, 8.584, 5.037], [5.154, 5.938, 0.458], [9.599, 7.012, 1.843], [3.229, 4.425, 9.421], [3.786, 0.571, 0.807], [9.117, 0.674, 8.654], [7.126, 9.134, 2.524], [8.036, 6.795, 10.25], [1.426, 2.124, 10.107], [4.674, 7.277, 3.135], [0.168, 6.642, 6.031], [7.638, 4.774, 1.691], [5.991, 2.242, 5.613], [9.098, 5.786, 7.449]]}}, "run_times": ["melt and quench on the learned potential PET-MAD-S 1.6 (with VASP's single points, to correct its pressure), 6 runs (95 to 104 atoms): 7,052 to 11,374 s each on 4 vCPUs (AMD EPYC).", "r²SCAN+rVV10 relaxation in VASP, 6 runs (95 to 104 atoms): 307 to 2,074 s each on 16 vCPUs (AMD EPYC, Intel Xeon).", "r²SCAN response to a field in VASP, 4 runs (95 to 104 atoms): 1,967 to 3,442 s each on 16 vCPUs (AMD EPYC).", "r²SCAN+rVV10 force constants in VASP, 4 runs (95 to 104 atoms): 496 to 1,093 s each on 16 vCPUs (AMD EPYC).", "r²SCAN+rVV10 elastic constants in VASP, 6 runs (95 to 104 atoms): 842 to 1,294 s each on 16 vCPUs (AMD EPYC, Intel Xeon).", "HSE06 levels in VASP, 4 runs (95 to 104 atoms): 167 to 222 s each on 16 vCPUs (AMD EPYC, Intel Xeon).", "r²SCAN optical spectrum in VASP, 4 runs (95 to 104 atoms): 691 to 1,163 s each on 16 vCPUs (AMD EPYC, Intel Xeon)."]}